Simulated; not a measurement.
{"formula": "Li2CdSiS4", "space_group": "Pmn2_1", "property": "point defect", "of": {"defect": "Cd on Li's site"}, "method": {"name": "r²SCAN supercell at one k-point, searched from several starting structures in PBEsol, corrected for its size, and set against HSE06's band edges", "program": "VASP 6.6.1, with our DFT code for the band edges and the permittivity, and pydefect 0.10.1 for the correction"}, "notes": ["Charges from +1 to −1 were calculated, in a supercell of 64 atoms whose images lie 12.0 Å apart. There, at one mean-value k-point, away from Γ, VASP relaxed twelve defect structures with PBEsol, and then, with r²SCAN, the best at each charge that the defect held. A relaxation stops, often at its first step in the second functional, once it is predicted to gain under 4 meV more in the first or 8 meV in the second, and that gain is counted. One that runs out of steps may have up to 50 meV left. The size correction (after Kumagai and Oba) uses a static permittivity of 6.3 to 8.1 by axis.", "The remaining notes are on the crystal's structure and ground state.", "The gap in r²SCAN is typically 20 to 30% too narrow, by our tests."], "caution": "Some of these results are doubtful; see the notes after them.", "values": {"host_band_gap_eV": 3.87, "stable_charges": null, "transition_levels": [{"charges": "+1/0", "above_valence_band_eV": null, "below_conduction_band_eV": null}, {"charges": "0/-1", "above_valence_band_eV": null, "below_conduction_band_eV": null}], "formation_energy_with_fermi_level_at_valence_band_top_eV": {"+1": -1.94, "0": null, "-1": 5.37}, "formation_energy_with_fermi_level_in_mid_gap_eV": -0.01, "growth_for_these_energies": {"favours_the_defect": "most", "chemical_potentials_from_elements_at_0_K_eV": {"Cd": -0.4, "Li": -1.92}, "in_equilibrium_with": ["elemental Si", "solid Cd₄SiS₆ from the Materials Project", "solid CdS from the Materials Project"]}, "opposite_growth": {"chemical_potentials_from_elements_at_0_K_eV": {"Cd": -1.88, "Li": -2.43}, "in_equilibrium_with": ["elemental S", "solid Li₄SiS₄ (structure by analogy)", "solid Li₂SiS₃ from the Materials Project"], "adds_to_formation_energy_eV": 0.98}, "unpaired_electrons": {"+1": 0, "0": 1, "-1": 0}}, "structure": {"cell": {"a": 7.662, "b": 6.801, "c": 6.342}, "sites": [["Li", "4b", 0.2457, 0.1702, 0], ["Cd", "2a", 0, 0.3554, 0.4998], ["Si", "2a", 0, 0.6756, 1.0006], ["S", "2a", 0, 0.3761, 0.903], ["S", "2a", 0, 0.6947, 0.3361], ["S", "4b", 0.223, 0.8282, 0.8825]], "relaxed_in": "r²SCAN", "starting_structure": "a calculated one from the Open Quantum Materials Database"}, "ground_state": {"method": "r²SCAN", "program": "our DFT code", "energy_above_hull_meV_per_atom": 0, "magnetic_order": "none"}, "notes_on_the_results": {"notes": ["Aligned by the mean electrostatic potential, HSE06's valence-band top lies 0.46 eV below r²SCAN's, and its conduction-band bottom 0.17 eV above r²SCAN's, whose gap is 3.23 eV with the supercell's settings. Unless it is said below, a deep level stays put while those edges move, so its depth changes by that edge's shift.", "The charges' crossing (+1/−1) lies 3.65 eV above the valence-band top.", "At a charge of +1, it has 4 S at 2.54 Å, where Li had 4 S at 2.39 to 2.45 Å. At a charge of −1, it has 3 S at 2.65 to 2.75 Å, 1 Cd at 2.75 Å and 1 Li at 2.84 Å, where Li had 4 S at 2.39 to 2.45 Å (of which 1 S is now 3.38 Å away), and lies 1.2 Å off the site. At a charge of 0 the defect has the localised electron. 41% of its orbital is on one Cd, with 30% in all on three S nearby. The Cd's 4 bonds to S, of 2.54 Å, lengthen by between 0.09 and 0.25 Å. The Cd moves 0.48 Å relative to those neighbours.", "The following capture's numbers are only for information, and aren't settled, since the energy of one of its two charges isn't. At a charge of 0 the defect can capture a hole from the valence-band top, which frees 3.51 eV. The atoms then move, by 7.3 amu^½ Å in mass-weighted distance, and give 0.86 eV to phonons, so the emission peaks at 2.65 eV. Of that relaxation, 0.17 eV is the correction for the cell's size, mostly for the ions' polarisation beyond it. The motion and its forces are only those within the cell. By the forces that set off that motion, the phonons' mean energy is 27 meV, and so the Huang–Rhys factor is 31. That makes the band 0.36 eV wide at half its height in the cold, and 0.52 eV at 300 K. The two states' parabolas cross 2.0 eV up, which is the classical barrier to capture without light. Any error in HSE06's gap passes into these energies.", "At a charge of 0 the electron is loosely trapped. In our tests such ones came out up to 1.1 eV deeper than in HSE06, so that charge's energy and levels aren't settled.", "These numbers aren't settled, and are only for information. The charges that came out stable are +1, 0 and −1. With the Fermi level at the valence-band top, the formation energy came out at 1.57 eV at a charge of 0. A localised carrier's energy is from an orbital of the distorted cell without it, and moves with its band edge from r²SCAN to HSE06. Counted from the valence-band top, the runs put the level (+1/0) at 3.51 eV and the level (0/−1) at 3.80 eV.", "With the Fermi level less than 1.94 eV above the valence-band top its energy is below zero, so it would form until it had pushed the Fermi level back.", "Only the nearest neighbours are listed, so longer bonds may be left out. HSE06 often makes so wide a gap too narrow, by a few tenths of an eV or, in the widest, by over 2 eV, so levels may lie further from one edge or both than is given, and one just inside the true gap may be missed. The edges' error also passes into the formation energies of charged states, and of those with a shallow or localised carrier."], "on_the_method": {"known_error": "This sort of defect wasn't checked systematically, but donors' levels deeper than 0.1 eV were 0.4 eV from measured ones on average, and anion vacancies' 0.6 eV; formation energies were 0.5 eV off for Schottky and Frenkel pairs, nearly all in halides, and a like calculation of neutral oxygen vacancies was 0.8 eV off."}}, "run_times": {"this_property": ["Our DFT code, r²SCAN single point (16 atoms, 36 k-points): 9 s on 4 vCPUs (AMD EPYC 9R45).", "Our DFT code, HSE06 single point with band energies (16 atoms, 3×3×3 k-mesh, bands at 2 k-points): 56 s on 16 vCPUs (AMD EPYC).", "Our DFT code, r²SCAN single point with band energies (16 atoms, 64 k-points, bands at 4 k-points): 23 s on 4 vCPUs (AMD EPYC).", "Our DFT code, r²SCAN DFPT Γ-point phonons, permittivity and Born charges with their ground state (16 atoms, 36 k-points, further k-points of its own for the field's response): 6 s on one H100 GPU.", "pydefect, finite-size charge corrections, 19 runs: 1 to 3 s each on 4 vCPUs (AMD EPYC), summing to 38 s.", "Its runs, timed or not, include those on the perfect crystal, and any on an element, but not those behind its hull of competing phases."]}}